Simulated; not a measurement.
{"formula": "Y2RhCuAl4", "space_group": "Amm2", "property": "plasma frequency and Fermi velocity", "method": {"name": "r²SCAN", "program": "The DFT code and BoltzTraP2 26.3.1", "known_error": "In our tests on 28 metals, its plasma frequencies missed the measured ones by 13% in the median and were mostly too high, most of all in the magnets Fe and FeSn, at 1.7 and 2.6 times the measured."}, "notes": ["BoltzTraP2 interpolated the bands from 630 irreducible k-points. The sums over the Fermi surface are at 300 K, without spin–orbit coupling. The plasma frequency is Drude's, unscreened. All electrons are taken to have one mean free path λ, which isn't calculated. Correlations that make electrons heavier are left out."], "values": {"plasma_frequency_eV": 3.6, "rms_fermi_velocity_1e5_m_per_s": 4.82, "resistivity_times_mean_free_path_1e-16_ohm_m2": 19.9, "lowest_plasma_frequency_eV": 2.52, "highest_plasma_frequency_eV": 4.74, "resistivity_times_mean_free_path_along_best_axis_1e-16_ohm_m2": 11.9, "resistivity_times_mean_free_path_along_worst_axis_1e-16_ohm_m2": 39.1}, "structure": {"cell": {"a": 6.93, "b": 4.139, "c": 10.322}, "sites": [["Y", "2a", 0, 0, 0], ["Y", "2b", 0.5, 0, 0.1292], ["Rh", "2a", 0, 0, 0.2768], ["Cu", "2b", 0.5, 0, 0.8497], ["Al", "4c", 0.196, 0, 0.7186], ["Al", "4c", 0.3071, 0, 0.4116]], "relaxed_in": "r²SCAN", "starting_structure": "a calculated one from the Open Quantum Materials Database"}, "ground_state": {"method": "r²SCAN", "program": "dft", "energy_above_hull_meV_per_atom": 4, "magnetic_order": "none"}, "notes_on_the_results": {"notes": ["The plasma frequency is 4.74 eV along b, 3.19 along c and 2.52 along a, with a root mean square of 3.60. On their own k-mesh, these sums have 0.40 states per eV and atom at the Fermi level.", "The resistivity times λ is 11.9 × 10⁻¹⁶ Ω m² along b, 24.6 along c and 39.1 along a, with a harmonic mean of 19.9."]}, "run_times": {"this_property": ["r²SCAN single point with band energies (8 atoms, 288 k-points, bands at 102 k-points): 23 s on 4 vCPUs (AMD EPYC).", "r²SCAN single point with band energies, 4 runs (8 atoms, 288 k-points): from 9 s (bands at 261 k-points) to 16 s (bands at 630 k-points) on 16 vCPUs (AMD EPYC), summing to 51 s.", "BoltzTraP2, band interpolation and Boltzmann transport, 3 runs (8 atoms, 5 bands): from 4 s (102 irreducible k-points) to 7 s (630 irreducible k-points) on 4 vCPUs (AMD EPYC), summing to 16 s.", "Together these used 16 vCPU-minutes."]}}